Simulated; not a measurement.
{"step": "SiN(CH3)2* → N(CH3)2* + Si*", "face": "C54-TiSi₂(131)", "about": "Part of a network of reactions for the thermal atomic layer deposition of TiSi2 on itself. The slab was cut from the crystal at rev-vdW-DF2's lattice (a = 4.805, b = 8.267, c = 8.541 Å), and is 7.5 Å thick, with its lowest 50% of atoms held and Si and Ti outermost. In rev-vdW-DF2 its surface energy is 10% above that of the lowest face that was tried, (111), at chemical potentials midway between those of the film's equilibria with its two neighbouring solids. In rev-vdW-DF2's tests of this slab with Cl, CO and an adatom, a finer k-mesh than the energies' moved an energy of adsorption by up to 0.01 eV (0.8%), a wider cell (where the site was the same) by 0.008 eV (0.5%), and more held layers by 0.01 eV (0.7%), where the percentages are of those energies' mean size. By rev-vdW-DF2's static energies this ending would take up more Si even at the film's Si-poor limit, so a lone fragment here binds to a face that would probably be partly covered. The film is taken to be this form of the crystal, though it may grow in another, or be amorphous.", "method": "Plane-wave PAW DFT in our DFT code. rev-vdW-DF2 made the structures and vibrations, from starts that learned potentials proposed, and r²SCAN+rVV10, optB88-vdW and RPBE are single points on those structures. optB88-vdW is close kin to rev-vdW-DF2, so their agreement shows little, and RPBE has no dispersion, so it binds large fragments too weakly. A star marks what is adsorbed. Each fragment is alone in its cell on a clean face, where a film that grows is crowded and rough. Energies are electronic, with no zero-point energy unless they say so. The slab is Ti24Si48, with its lowest 36 atoms held, in a cell of 1.11 nm² by 25 Å, with a dipole correction. Its k-mesh is 2×2 shifted for structures and 3×3 shifted for energies, which are extrapolated from a Gaussian smearing of 0.2 eV. Each energy had a search for lower electronic states. rev-vdW-DF2's also tested for a magnet, and the other methods have spin only where it found one. Wavenumbers are with the slab held still, so by the reduced mass the stretch of a bond to one of its atoms is too low, by up to about half where that atom is much the lighter. Reactants and products are each at their lowest found, and apart, from runs that aren't among those timed here. Atoms count as bonded within 1.22 times the sum of their covalent radii plus 0.1 Å, and hollows of different stacking aren't told apart.", "search": "The learned potential PET-MAD began 18 scans and 40 guesses with the bonds half made, and refined the lowest, which it also tried at 24 other places. Another learned potential climbed from 32 copies of the lowest tops. DFT tried 2 of the lowest paths, and a lower one may exist. Moves between sites and conformers are taken to be faster than the step. One calculator jumped between all these structures, which is the likely cause of any warning on its trajectory's energy.", "known_errors": ["Against 15 barriers of small molecules on Ru, Rh, Ir and NiAl, derived from measurements (three are those of functionals that match molecular beams, one of them RPBE), the mean absolute error was 0.41 eV (46% of the mean size) in rev-vdW-DF2, 0.50 (55%) in r²SCAN+rVV10, 0.35 (39%) in optB88-vdW and 0.16 (18%) in RPBE. On average rev-vdW-DF2 put the 7 from the gas 0.56 eV (77%) too low, the 5 splittings on the surface 0.29 eV (31%) too low and the 3 recombinations 0.28 eV (22%) too high. In rev-vdW-DF2, 29 differences between them of over 0.2 eV (0.87 on average) were 58% off, and 86% had the right sign. So rev-vdW-DF2 missed our pass mark (0.2 eV and 25%, with differences under 50% off and 85% right in sign). RPBE met it. Trends between faces are barely tested. No measured case had a halogen, a precursor or a large ligand, or was on Mo or a silicide.", "A random 162 steps were searched again on PET-MAD alone, about three times as hard and from another seed. In rev-vdW-DF2 its top was over 0.1 eV lower (about 14% of a typical barrier) in 24, and that much higher in 11. Only 10 of the lower ones were converged saddles that lead to the products, and those were at most 0.5 eV lower.", "As a test of the program alone, VASP made r²SCAN+rVV10 single points on the same structures for 1099 steps of smaller fragments without spin. Its barriers differed from our DFT code's by a mean 0.004 eV (0.6% of their mean size), and by at most 0.03."], "outcome": "The top is a saddle that was converged on DFT's forces, with a negative curvature along its mode. DFT relaxations from its two sides gave the structures before and after it. Those could stop at 0.05 eV/Å, so either may be a shelf and no true minimum.", "top_above_the_reactants_eV": {"rev-vdW-DF2": 0.33, "r²SCAN+rVV10": 0.41, "optB88-vdW": 0.31, "RPBE": 0.28, "range": "0.13 eV, 39% of their mean size (0.10 eV without RPBE)"}, "reaction_energy_eV": {"rev-vdW-DF2": 0.08, "r²SCAN+rVV10": 0.14, "optB88-vdW": 0.05, "RPBE": -0.07, "range": "0.21 eV, of values near zero (0.09 eV without RPBE)", "signs": "differ, but only by RPBE's"}, "rates": {"about": "By transition-state theory, at kT/h over the highest in free energy of the top and the two sides, with no tunnelling, diffusion or count of equivalent paths. Where two fragments meet, a constant is per site, and is to be multiplied by both coverages. The adsorbate's atoms vibrate harmonically on a rigid slab, with imaginary modes and those under 50 cm⁻¹ raised to that, which understates the entropy of what is loosely bound.", "°C": [200, 300, 400], "forward": {"rev-vdW-DF2_zero_point_change_to_the_top_eV": -0.05, "rev-vdW-DF2_prefactor_over_the_top_at_300_°C_per_s": "1.6e+13", "log10_rate_constant_per_s": {"rev-vdW-DF2": [10.2, 10.8, 11.2], "r²SCAN+rVV10": [9.3, 10.0, 10.6], "optB88-vdW": [10.4, 10.9, 11.3], "RPBE": [10.7, 11.2, 11.5], "range": [1.4, 1.2, 0.9], "range_without_RPBE": [1.1, 0.9, 0.7]}}, "backward": {"rev-vdW-DF2_zero_point_change_to_the_top_eV": 0.0, "rev-vdW-DF2_prefactor_over_the_top_at_300_°C_per_s": "7.4e+11", "log10_rate_constant_per_s": {"rev-vdW-DF2": [9.2, 9.7, 10.0], "r²SCAN+rVV10": [9.0, 9.5, 9.8], "optB88-vdW": [9.0, 9.5, 9.9], "RPBE": [8.1, 8.8, 9.2], "range": [1.1, 0.9, 0.8], "range_without_RPBE": [0.2, 0.2, 0.2]}}}, "in_rev-vdW-DF2": {"apart": {"SiN(CH3)2*": "N to 1 Ti; Si to 3 Si and 2 Ti", "N(CH3)2*": "N to 1 Ti", "Si*": "Si to 3 Si and 2 Ti"}, "along_the_path": {"before": {"eV_against_the_top_on_the_structures_mesh": -0.33, "parting_N5–Si10_Å": 1.91, "bonded": "N to 1 Ti; Si to 3 Si and 2 Ti"}, "top": {"eV_against_the_top_on_the_structures_mesh": 0.0, "parting_N5–Si10_Å": 2.57, "bonded": "N to 1 Ti; Si to 3 Si and 2 Ti"}, "after": {"eV_against_the_top_on_the_structures_mesh": -0.05, "parting_N5–Si10_Å": 3.13, "bonded": "N to 1 Ti; Si to 3 Si and 2 Ti"}}, "at_the_top": {"bonds_to_the_slab_Å": {"N5–Ti(s)": [1.99], "Si10–Si(s)": [2.42, 2.44, 2.61], "Si10–Ti(s)": [2.78, 2.88]}, "own_bonds_Å": {"C1–N5": 1.46, "N5–C6": 1.46}, "bader_charge_e": -0.41, "bader_charges_e": {"C1": 0.31, "N5": -1.1, "C6": 0.32, "Si10": 0.02}, "work_function_eV": {"clean": 4.38, "with_it": 4.2}, "d_band_centre_of_the_bonded_atoms_when_clean_eV": 0.95, "largest_move_of_a_slab_atom_Å": 0.19, "wavenumbers_cm-1": "131i 66 118 119 180 188 199 238 258 282 301 491 912 1016 1051 1096 1110 1207 1377 1399 1409 1422 1427 1440 2880 2885 2927 2932 2996 3008", "structure_Å": "C1 0.00 0.00 2.95; H2 -0.75 -0.24 3.73; H3 -0.35 0.87 2.38; H4 0.94 0.29 3.47; N5 0.25 -1.15 2.08; C6 0.69 -2.30 2.86; H7 -0.01 -2.51 3.69; H8 1.69 -2.10 3.31; H9 0.77 -3.20 2.24; Si10 -2.09 -1.83 1.26; Ti(s) 0.39 -0.95 0.10; Si(s) -1.05 -2.91 -0.67; Si(s) -3.89 -1.69 -0.61; Si(s) -2.24 0.21 -0.02; Ti(s) -3.21 -4.04 0.00"}}, "run_times": ["a search for a fragment's poses with the learned potential PET-MAD (82 atoms): 645 s on 16 vCPUs (Intel Xeon).", "a search for a step's saddles with the learned potential PET-MAD (82 atoms): 963 s on 16 vCPUs (Intel Xeon).", "rev-vdW-DF2 search for a saddle and its ends in our DFT code, with the learned potential PET-MAD choosing the steps (82 atoms): 725 s on 16 vCPUs (Intel Xeon).", "rev-vdW-DF2 relaxation of a slab in our DFT code (72 atoms): 31 s on 16 vCPUs (AMD EPYC).", "rev-vdW-DF2 single point on a slab in our DFT code, with a search for lower electronic states, 3 runs (72 to 82 atoms): 14 to 408 s each on 16 vCPUs (AMD EPYC, Intel Xeon).", "r²SCAN+rVV10 single point on a slab in our DFT code, with a search for lower electronic states, 2 runs (72 to 82 atoms): 104 to 125 s each on 16 vCPUs (AMD EPYC).", "optB88-vdW single point on a slab in our DFT code, with a search for lower electronic states, 2 runs (72 to 82 atoms): 31 to 64 s each on 16 vCPUs (AMD EPYC, Intel Xeon).", "RPBE single point on a slab in our DFT code, with a search for lower electronic states, 2 runs (72 to 82 atoms): 40 to 57 s each on 16 vCPUs (Intel Xeon).", "searches for saddles and their ends with a learned potential, and not DFT (82 atoms): 25 s on one shared H100.", "rev-vdW-DF2 force constants of an adsorbate by finite differences in our DFT code, 2 runs (82 atoms): 392 to 1,075 s each on 16 vCPUs (AMD EPYC, Intel Xeon)."]}